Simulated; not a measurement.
{"step": "Al(CH3CH(CH2)CH3)2(dmap)* → Al(CH3CH(CH2)CH3)(dmap)* + CH3CH(CH2)CH3*", "abbreviations": {"CH3CH(CH2)CH3": "isobutyl, C4H9", "dmap": "1-dimethylamino-2-propoxide, C5H12NO"}, "face": "NiAl(110)", "about": "Part of a network of reactions for the thermal atomic layer deposition of NiAl on itself. The slab was cut from the crystal at rev-vdW-DF2's lattice (a = 2.881 Å), and is 6.2 Å thick, with its lowest 50% of atoms held and Al and Ni outermost. In rev-vdW-DF2 it had the lowest surface energy of 8 endings of 5 low-index faces that aren't polar, each in its smallest cell, at chemical potentials midway between those of the film's equilibria with its two neighbouring solids. In rev-vdW-DF2's tests of this slab with Cl, CO and an adatom, a finer k-mesh than the energies' moved an energy of adsorption by up to 0.02 eV (1.2%), a wider cell (where the site was the same) by 0.01 eV (1.1%), and more held layers by 0.04 eV (2.9%), where the percentages are of those energies' mean size.", "method": "Plane-wave PAW DFT in our DFT code. rev-vdW-DF2 made the structures and vibrations, from starts that learned potentials proposed, and r²SCAN+rVV10, optB88-vdW and RPBE are single points on those structures. optB88-vdW is close kin to rev-vdW-DF2, so their agreement shows little, and RPBE has no dispersion, so it binds large fragments too weakly. A star marks what is adsorbed. Each fragment is alone in its cell on a clean face, where a film that grows is crowded and rough. Energies are electronic, with no zero-point energy unless they say so. The slab is Al56Ni56, with its lowest 56 atoms held, in a cell of 1.64 nm² by 25 Å, with a dipole correction. Its k-mesh is 2×2 shifted for structures and 3×3 for energies, which are extrapolated from a Gaussian smearing of 0.2 eV. Each energy had a search for lower electronic states. rev-vdW-DF2's also tested for a magnet, and the other methods have spin only where it found one. Wavenumbers are with the slab held still, so by the reduced mass the stretch of a bond to one of its atoms is too low, by up to about half where that atom is much the lighter. Reactants and products are each at their lowest found, and apart, from runs that aren't among those timed here. Free molecules and solids were relaxed in rev-vdW-DF2 too, in cells and meshes of their own, and each method has one cutoff for them and the slab. Atoms count as bonded within 1.22 times the sum of their covalent radii plus 0.1 Å, and hollows of different stacking aren't told apart.", "search": "The learned potential PET-MAD began 18 scans and 40 guesses with the bonds half made, and refined the lowest, which it also tried at 24 other places. Another learned potential climbed from 32 copies of the lowest tops. DFT tried 4 of the lowest paths, and a lower one may exist. Moves between sites and conformers are taken to be faster than the step. One calculator jumped between all these structures, which is the likely cause of any warning on its trajectory's energy.", "known_errors": ["Against 15 barriers of small molecules on Ru, Rh, Ir and NiAl, derived from measurements (three are those of functionals that match molecular beams, one of them RPBE), the mean absolute error was 0.41 eV (46% of the mean size) in rev-vdW-DF2, 0.50 (55%) in r²SCAN+rVV10, 0.35 (39%) in optB88-vdW and 0.16 (18%) in RPBE. On average rev-vdW-DF2 put the 7 from the gas 0.56 eV (77%) too low, the 5 splittings on the surface 0.29 eV (31%) too low and the 3 recombinations 0.28 eV (22%) too high. In rev-vdW-DF2, 29 differences between them of over 0.2 eV (0.87 on average) were 58% off, and 86% had the right sign. So rev-vdW-DF2 missed our pass mark (0.2 eV and 25%, with differences under 50% off and 85% right in sign). RPBE met it. Trends between faces are barely tested. No measured case had a halogen, a precursor or a large ligand, or was on Mo or a silicide.", "In all 26 whole reactions that were checked against tabulated enthalpies (of metal halides, carbonyls and RuO₄), all four methods put the way from the gaseous precursor to the film too far uphill, by a mean 1.6 to 1.9 eV a molecule (47% to 57% of the mean size). Their spread doesn't show this error, and how it's shared among the steps is unknown.", "A random 162 steps were searched again on PET-MAD alone, about three times as hard and from another seed. In rev-vdW-DF2 its top was over 0.1 eV lower (about 14% of a typical barrier) in 24, and that much higher in 11. Only 10 of the lower ones were converged saddles that lead to the products, and those were at most 0.5 eV lower.", "As a test of the program alone, VASP made r²SCAN+rVV10 single points on the same structures for 1099 steps of smaller fragments without spin. Its barriers differed from our DFT code's by a mean 0.004 eV (0.6% of their mean size), and by at most 0.03."], "outcome": "The top is a saddle that was converged on DFT's forces, with a negative curvature along its mode. DFT relaxations from its two sides gave the structures before and after it. Those could stop at 0.05 eV/Å, so either may be a shelf and no true minimum.", "top_above_the_reactants_eV": {"rev-vdW-DF2": 0.45, "r²SCAN+rVV10": 0.46, "optB88-vdW": 0.46, "RPBE": 0.56, "range": "0.11 eV, 23% of their mean size (0.01 eV without RPBE)"}, "top_above_the_free_molecule_eV": {"rev-vdW-DF2": -1.38, "r²SCAN+rVV10": -1.5, "optB88-vdW": -1.56, "RPBE": 0.9, "range": "2.46 eV, 184% of their mean size (0.18 eV without RPBE)", "signs": "differ, but only by RPBE's"}, "reaction_energy_eV": {"rev-vdW-DF2": -0.08, "r²SCAN+rVV10": -0.23, "optB88-vdW": 0.04, "RPBE": -0.2, "range": "0.27 eV, 196% of their mean size (0.27 eV without RPBE)", "signs": "differ"}, "rates": {"about": "By transition-state theory, at kT/h over the highest in free energy of the top and the two sides, with no tunnelling, diffusion or count of equivalent paths. Where two fragments meet, a constant is per site, and is to be multiplied by both coverages. The adsorbate's atoms vibrate harmonically on a rigid slab, with imaginary modes and those under 50 cm⁻¹ raised to that, which understates the entropy of what is loosely bound.", "°C": [200, 300, 400], "forward": {"rev-vdW-DF2_zero_point_change_to_the_top_eV": -0.01, "rev-vdW-DF2_prefactor_over_the_top_at_300_°C_per_s": "1.8e+12", "log10_rate_constant_per_s": {"rev-vdW-DF2": [7.5, 8.4, 9.0], "r²SCAN+rVV10": [7.5, 8.3, 8.9], "optB88-vdW": [7.4, 8.2, 8.9], "RPBE": [6.4, 7.4, 8.2], "range": [1.1, 1.0, 0.8], "range_without_RPBE": [0.1, 0.2, 0.1]}}, "backward": {"rev-vdW-DF2_zero_point_change_to_the_top_eV": 0.0, "rev-vdW-DF2_prefactor_over_the_top_at_300_°C_per_s": "8.3e+11", "log10_rate_constant_per_s": {"rev-vdW-DF2": [6.3, 7.3, 8.0], "r²SCAN+rVV10": [4.7, 5.9, 6.8], "optB88-vdW": [7.4, 8.2, 8.7], "RPBE": [3.8, 5.3, 6.3], "range": [3.6, 2.9, 2.4], "range_without_RPBE": [2.7, 2.3, 1.9]}}, "from_the_gas": {"about": "Of an ideal gas that is trapped at every collision, and then either leaves or takes this step, on 15 sites a nm².", "collisions_per_site_and_s_at_10_Pa": [5200.0, 4700.0, 4300.0], "log10_chance_per_collision": {"rev-vdW-DF2": [0.0, 0.0, 0.0], "r²SCAN+rVV10": [0.0, 0.0, 0.0], "optB88-vdW": [0.0, 0.0, 0.0], "RPBE": [-17.1, -15.3, -14.0], "range": [17.1, 15.3, 14.0], "range_without_RPBE": [0.0, 0.0, 0.0]}}}, "in_rev-vdW-DF2": {"apart": {"Al(CH3CH(CH2)CH3)2(dmap)*": "Al to 1 Al and 1 Ni; O to 1 Al; N to 1 Al", "Al(CH3CH(CH2)CH3)(dmap)*": "Al to 1 Al and 1 Ni; O to 1 Al", "CH3CH(CH2)CH3*": "C to 1 Al and 1 Ni"}, "along_the_path": {"before": {"eV_against_the_top_on_the_structures_mesh": -0.45, "parting_Al1–C2_Å": 2.02, "bonded": "Al to 1 Al and 1 Ni; O to 1 Al; N to 1 Al"}, "top": {"eV_against_the_top_on_the_structures_mesh": 0.0, "parting_Al1–C2_Å": 2.52, "bonded": "Al to 2 Al and 1 Ni; C to 1 Al; O to 1 Al; N to 1 Al"}, "after": {"eV_against_the_top_on_the_structures_mesh": -0.04, "parting_Al1–C2_Å": 3.14, "bonded": "Al to 2 Al and 1 Ni; C to 1 Al; O to 1 Al; N to 1 Al"}}, "at_the_top": {"bonds_to_the_slab_Å": {"Al1–Ni(s)": [2.29], "Al1–Al(s)": [2.92, 2.93], "C2–Al(s)": [2.16], "O34–Al(s)": [1.93], "N38–Al(s)": [2.33]}, "own_bonds_Å": {"Al1–C2": 2.52, "Al1–H4": 2.02, "C2–C5": 1.55, "C5–C7": 1.53, "C5–C11": 1.53, "Al1–C15": 1.99, "C15–C18": 1.53, "C18–C20": 1.53, "C18–C24": 1.53, "C28–C32": 1.52, "Al1–O34": 1.87, "C32–O34": 1.45, "C32–C35": 1.53, "C35–N38": 1.49, "N38–C39": 1.48, "N38–C43": 1.48}, "bader_charge_e": -0.42, "bader_charges_e": {"Al1": 2.13, "C2": -0.66, "C5": 0.08, "C7": 0.02, "C11": 0.01, "C15": -0.66, "C18": 0.07, "C20": 0.02, "C24": 0.01, "C28": 0.03, "C32": 0.46, "O34": -1.44, "C35": 0.29, "N38": -1.06, "C39": 0.28, "C43": 0.28}, "work_function_eV": {"clean": 4.87, "with_it": 3.77}, "d_band_centre_of_the_bonded_atoms_when_clean_eV": -1.54, "largest_move_of_a_slab_atom_Å": 0.43, "wavenumbers_cm-1": "54i 41 49 60 64 66 70 83 86 99 114 126 130 141 145 169 190 204 213 229 237 241 245 268 278 281 292 300 308 328 353 377 381 396 399 420 433 461 476 502 507 514 559 612 652 803 807 817 851 893 895 905 915 924 931 935 940 985 989 998 1000 1044 1050 1061 1073 1085 1117 1131 1144 1147 1150 1158 1164 1183 1196 1214 1278 1289 1293 1296 1302 1303 1339 1340 1344 1359 1360 1363 1369 1380 1384 1386 1406 1414 1419 1422 1425 1427 1427 1432 1437 1441 1442 1443 1445 1445 1447 1453 2708 2724 2880 2884 2884 2886 2888 2892 2897 2900 2911 2918 2922 2934 2944 2951 2967 2977 2978 2983 2983 2984 2985 2989 2993 3009 3014 3019 3026 3029", "structure_Å": "Al1 0.00 0.00 2.00; C2 -2.36 0.68 2.55; H3 -3.19 -0.06 2.51; H4 -1.63 0.11 3.19; C5 -2.77 1.90 3.40; H6 -2.28 2.81 3.00; C7 -2.35 1.75 4.87; H8 -2.84 0.86 5.31; H9 -2.65 2.63 5.46; H10 -1.26 1.62 4.97; C11 -4.29 2.12 3.32; H12 -4.59 3.03 3.86; H13 -4.82 1.26 3.76; H14 -4.62 2.21 2.28; C15 1.18 0.66 3.45; H16 0.72 0.63 4.45; H17 1.97 -0.12 3.45; C18 1.85 2.03 3.23; H19 2.14 2.09 2.15; C20 3.16 2.17 4.01; H21 3.65 3.13 3.80; H22 3.87 1.37 3.75; H23 2.97 2.11 5.10; C24 0.91 3.19 3.53; H25 1.38 4.16 3.29; H26 0.63 3.20 4.59; H27 -0.02 3.13 2.94; C28 0.68 -2.64 4.20; H29 0.66 -3.51 4.88; H30 1.71 -2.47 3.88; H31 0.34 -1.76 4.77; C32 -0.21 -2.91 3.00; H33 0.15 -3.83 2.50; O34 -0.10 -1.86 2.01; C35 -1.68 -3.09 3.39; H36 -2.21 -2.14 3.22; H37 -1.76 -3.32 4.47; N38 -2.42 -4.15 2.65; C39 -1.92 -5.48 3.07; H40 -0.86 -5.59 2.81; H41 -2.48 -6.26 2.53; H42 -2.06 -5.60 4.16; C43 -3.84 -4.04 3.05; H44 -4.41 -4.88 2.63; H45 -3.93 -4.07 4.15; H46 -4.27 -3.10 2.66; Al(s) -2.23 1.03 0.43; Al(s) 0.07 -2.26 0.13; Ni(s) 0.10 0.29 -0.27; Al(s) -2.30 -3.97 0.33"}}, "notes": ["Whatever has over nine atoms other than H is in a wider cell than the rest. Each energy is taken against its own cell's clean slab.", "In RPBE the reactant lies above the free molecule at this structure, so that method's rates here mean little.", "No barrier was sought between the gas and its adsorbed state."], "run_times": ["a search for a fragment's poses with the learned potential PET-MAD (158 atoms): 1,388 s on 16 vCPUs (AMD EPYC).", "a search for a step's saddles with the learned potential PET-MAD (158 atoms): 2,233 s on 16 vCPUs (AMD EPYC).", "rev-vdW-DF2 search for a saddle and its ends in our DFT code, with the learned potential PET-MAD choosing the steps, 2 runs (158 atoms): 837 to 1,839 s each on 16 vCPUs (AMD EPYC, Intel Xeon).", "rev-vdW-DF2 relaxation of a slab in our DFT code (112 atoms): 39 s on 16 vCPUs (AMD EPYC).", "rev-vdW-DF2 single point on a slab in our DFT code, with a search for lower electronic states, 3 runs (112 to 158 atoms): 30 to 450 s each on 16 vCPUs (AMD EPYC, Intel Xeon).", "r²SCAN+rVV10 single point on a slab in our DFT code, with a search for lower electronic states, 2 runs (112 to 158 atoms): 181 to 290 s each on 16 vCPUs (AMD EPYC).", "optB88-vdW single point on a slab in our DFT code, with a search for lower electronic states, 2 runs (112 to 158 atoms): 49 to 101 s each on 16 vCPUs (AMD EPYC).", "RPBE single point on a slab in our DFT code, with a search for lower electronic states, 2 runs (112 to 158 atoms): 39 to 80 s each on 16 vCPUs (AMD EPYC).", "searches for saddles and their ends with a learned potential, and not DFT (158 atoms): 27 s on one shared H100.", "rev-vdW-DF2 force constants of an adsorbate by finite differences in our DFT code, 8 runs (158 atoms): 908 to 2,278 s each on 16 vCPUs (AMD EPYC, Intel Xeon)."]}